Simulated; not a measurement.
{"material": "amorphous La₀.₇Zn₀.₃O₁.₁₆N₀.₁₃ on GaN", "family": "amorphous insulators on GaN and silicon carbide", "design": {"channel": "GaN", "host": "La", "guest": "Zn", "share": 0.3, "nitrogen": 0.1}, "what": "one periodic stack of amorphous La₀.₇Zn₀.₃O₁.₁₆N₀.₁₃ and GaN(0001), with two interfaces", "formula": "Ga120La33Zn14H18N127O62", "method": "Quenched from the melt with the learned potential PET-MAD, and partly relaxed in r²SCAN with the channel's inner planes held. The barriers use this stack's line-up, HSE06 edges for the channel, and dielectric-dependent PBE0 edges for the vibrating glass. The channel is two mirrored halves, whose backs are capped with hydrogen and face each other across a gap.", "check_against_measurements": {"summary": "Barriers for holes were compared with 18 photoemission values from three groups, mostly of simple oxides on GaN. A change of insulator within one group's values was 0.63 eV off, against 1.03 eV for predicting no change, but among the metal oxides alone it was hardly better than predicting no change. Barriers for electrons failed the same check (1.6 eV off, no better than no change), and oxynitrides, the interface's own dipole and the other properties are unchecked.", "properties": {"barrier for holes": {"bar": "missed, with an error in a change of 0.63 eV, where 0.5 was allowed and predicting no change gives 1.03", "least_change_taken_as_resolved": "0.65 eV"}}, "failed": {"barrier for electrons": "an error in a change of 1.63 eV, against a bar of 0.50 and 1.60 for predicting no change"}}, "known_limit": "Against 12 measured cases on GaN and SiC, ten of this method's conduction edges were within about 0.8 eV, as often high as low. MgO's was about 3 eV too low, and that of an oxide of Al and Ti 1.5 eV too high. So a change in the barrier for electrons between insulators was no better than predicting none.", "caveats": ["By our own rule, a cell is partly crystallised if its cations' strongest Bragg peak is over half a perfect crystal's. Glassy ones have 0.15 to 0.4 of it, and some lie between.", "The hybrid's gaps of these glasses can miss those of real films by about 2 eV either way. Silica's is 9.9 eV against a measured 8.9 (Afanas'ev and Stesmans, 2000), and MgO's barriers on GaN are 2.3 eV for holes and 0.1 for electrons, against a measured 1.2 and 2.8 (Supardan and colleagues, 2019)."], "against_photoemission": "This very pair wasn't compared. In the check's La₂O₃ on GaN, the barrier for holes is 0.97 eV below one group's measured value. Nitrogen moves the valence edge, and this design may miss by another amount.", "quench_ps": 13.8, "partly_crystallised": false, "strongest_bragg_peak_of_the_cations": 0.271, "barriers_ev": {"electrons": 1.844, "holes": -1.19}, "r2scan_gap_at_one_k_point_ev": 0.414, "largest_force_left_ev_angstrom": 0.415, "structure_from_learned_potential": {"lattice_angstrom": [[9.567, 5.524, 0.0], [-9.567, 5.524, 0.0], [0.0, 0.0, 49.986]], "sites_fractional": [["Ga", 0.9975, 0.4939, 0.5538], ["Ga", 0.1903, 0.8336, 0.5625], ["Ga", 0.0043, 0.997, 0.5614], ["Ga", 0.169, 0.3369, 0.5637], ["Ga", 0.3373, 0.6814, 0.5606], ["Ga", 0.3337, 0.1674, 0.5625], ["Ga", 0.5008, 0.4968, 0.5635], ["Ga", 0.6622, 0.829, 0.5611], ["Ga", 0.4855, 0.9827, 0.5587], ["Ga", 0.6633, 0.3274, 0.5632], ["Ga", 0.8382, 0.669, 0.5548], ["Ga", 0.8224, 0.1558, 0.5645], ["N", 0.1618, 0.6599, 0.5469], ["N", 0.332, 0.0046, 0.5468], ["N", 0.1673, 0.1698, 0.5496], ["N", 0.3351, 0.5067, 0.5505], ["N", 0.5065, 0.8308, 0.5451], ["N", 0.501, 0.3327, 0.5492], ["N", 0.6686, 0.6647, 0.5492], ["N", 0.8338, 0.9946, 0.549], ["N", 0.659, 0.1583, 0.5497], ["N", 0.8303, 0.4962, 0.5488], ["N", 0.013, 0.8309, 0.5498], ["N", 0.9947, 0.3252, 0.5495], ["Ga", 0.1679, 0.6678, 0.5079], ["Ga", 0.3333, 0.0016, 0.5085], ["Ga", 0.1675, 0.1676, 0.51], ["Ga", 0.3335, 0.5009, 0.5104], ["Ga", 0.5013, 0.8333, 0.5075], ["Ga", 0.4996, 0.3328, 0.51], ["Ga", 0.6643, 0.6665, 0.509], ["Ga", 0.8329, 0.9994, 0.51], ["Ga", 0.6661, 0.1653, 0.5101], ["Ga", 0.831, 0.4978, 0.5079], ["Ga", 0.004, 0.8355, 0.5091], ["Ga", 0.9996, 0.3291, 0.5092], ["N", 0.0, 0.5, 0.4965], ["N", 0.1667, 0.8333, 0.4965], ["N", 0.0, 0.0, 0.4965], ["N", 0.1667, 0.3333, 0.4965], ["N", 0.3333, 0.6667, 0.4965], ["N", 0.3333, 0.1667, 0.4965], ["N", 0.5, 0.5, 0.4965], ["N", 0.6667, 0.8333, 0.4965], ["N", 0.5, 0.0, 0.4965], ["N", 0.6667, 0.3333, 0.4965], ["N", 0.8333, 0.6667, 0.4965], ["N", 0.8333, 0.1667, 0.4965], ["Ga", 0.0, 0.5, 0.4574], ["Ga", 0.1667, 0.8333, 0.4574], ["Ga", 0.0, 0.0, 0.4574], ["Ga", 0.1667, 0.3333, 0.4574], ["Ga", 0.3333, 0.6667, 0.4574], ["Ga", 0.3333, 0.1667, 0.4574], ["Ga", 0.5, 0.5, 0.4574], ["Ga", 0.6667, 0.8333, 0.4574], ["Ga", 0.5, 0.0, 0.4574], ["Ga", 0.6667, 0.3333, 0.4574], ["Ga", 0.8333, 0.6667, 0.4574], ["Ga", 0.8333, 0.1667, 0.4574], ["N", 0.1667, 0.6667, 0.4446], ["N", 0.3333, 1.0, 0.4446], ["N", 0.1667, 0.1667, 0.4446], ["N", 0.3333, 0.5, 0.4446], ["N", 0.5, 0.8333, 0.4446], ["N", 0.5, 0.3333, 0.4446], ["N", 0.6667, 0.6667, 0.4446], ["N", 0.8333, 1.0, 0.4446], ["N", 0.6667, 0.1667, 0.4446], ["N", 0.8333, 0.5, 0.4446], ["N", 0.0, 0.8333, 0.4446], ["N", 1.0, 0.3333, 0.4446], ["Ga", 0.1667, 0.6667, 0.4054], ["Ga", 0.3333, 1.0, 0.4054], ["Ga", 0.1667, 0.1667, 0.4054], ["Ga", 0.3333, 0.5, 0.4054], ["Ga", 0.5, 0.8333, 0.4054], ["Ga", 0.5, 0.3333, 0.4054], ["Ga", 0.6667, 0.6667, 0.4054], ["Ga", 0.8333, 1.0, 0.4054], ["Ga", 0.6667, 0.1667, 0.4054], ["Ga", 0.8333, 0.5, 0.4054], ["Ga", 0.0, 0.8333, 0.4054], ["Ga", 1.0, 0.3333, 0.4054], ["N", 0.0, 0.5, 0.3926], ["N", 0.1667, 0.8333, 0.3926], ["N", 0.0, 0.0, 0.3926], ["N", 0.1667, 0.3333, 0.3926], ["N", 0.3333, 0.6667, 0.3926], ["N", 0.3333, 0.1667, 0.3926], ["N", 0.5, 0.5, 0.3926], ["N", 0.6667, 0.8333, 0.3926], ["N", 0.5, 0.0, 0.3926], ["N", 0.6667, 0.3333, 0.3926], ["N", 0.8333, 0.6667, 0.3926], ["N", 0.8333, 0.1667, 0.3926], ["Ga", 0.0, 0.5, 0.3535], ["Ga", 0.1667, 0.8333, 0.3535], ["Ga", 0.0, 0.0, 0.3535], ["Ga", 0.1667, 0.3333, 0.3535], ["Ga", 0.3333, 0.6667, 0.3535], ["Ga", 0.3333, 0.1667, 0.3535], ["Ga", 0.5, 0.5, 0.3535], ["Ga", 0.6667, 0.8333, 0.3535], ["Ga", 0.5, 0.0, 0.3535], ["Ga", 0.6667, 0.3333, 0.3535], ["Ga", 0.8333, 0.6667, 0.3535], ["Ga", 0.8333, 0.1667, 0.3535], ["N", 0.1667, 0.6667, 0.3407], ["N", 0.3333, 1.0, 0.3407], ["N", 0.1667, 0.1667, 0.3407], ["N", 0.3333, 0.5, 0.3407], ["N", 0.5, 0.8333, 0.3407], ["N", 0.5, 0.3333, 0.3407], ["N", 0.6667, 0.6667, 0.3407], ["N", 0.8333, 1.0, 0.3407], ["N", 0.6667, 0.1667, 0.3407], ["N", 0.8333, 0.5, 0.3407], ["N", 0.0, 0.8333, 0.3407], ["N", 1.0, 0.3333, 0.3407], ["H", 0.3333, 1.0, 0.3203], ["H", 0.1667, 0.1667, 0.3203], ["H", 0.3333, 0.5, 0.3203], ["H", 0.5, 0.8333, 0.3203], ["H", 0.6667, 0.6667, 0.3203], ["H", 0.6667, 0.1667, 0.3203], ["H", 0.8333, 0.5, 0.3203], ["H", 0.0, 0.8333, 0.3203], ["H", 1.0, 0.3333, 0.3203], ["Ga", 0.0024, 0.4955, 0.9968], ["Ga", 0.1636, 0.835, 0.0069], ["Ga", 0.996, 0.9987, 0.998], ["Ga", 0.1672, 0.331, 0.9983], ["Ga", 0.3304, 0.6641, 0.0093], ["Ga", 0.3323, 0.1708, 0.9973], ["Ga", 0.5027, 0.5104, 0.9981], ["Ga", 0.6641, 0.8377, 0.9998], ["Ga", 0.5003, 0.0015, 0.0083], ["Ga", 0.6612, 0.3324, 0.9973], ["Ga", 0.8374, 0.6626, 0.0], ["Ga", 0.8385, 0.1685, 0.9999], ["N", 0.1637, 0.6672, 0.013], ["N", 0.3327, 0.0025, 0.0126], ["N", 0.1649, 0.1634, 0.0121], ["N", 0.3323, 0.4987, 0.0134], ["N", 0.4966, 0.8327, 0.0149], ["N", 0.4976, 0.3378, 0.0113], ["N", 0.6715, 0.6722, 0.0121], ["N", 0.8319, 0.9996, 0.013], ["N", 0.6669, 0.1682, 0.0125], ["N", 0.834, 0.4928, 0.0118], ["N", 0.9986, 0.8345, 0.0135], ["N", 0.0044, 0.3348, 0.0128], ["Ga", 0.1632, 0.6645, 0.0537], ["Ga", 0.3328, 0.0025, 0.0536], ["Ga", 0.1659, 0.166, 0.0511], ["Ga", 0.3332, 0.4957, 0.0529], ["Ga", 0.5023, 0.8335, 0.0545], ["Ga", 0.5002, 0.3342, 0.0508], ["Ga", 0.6672, 0.6669, 0.0514], ["Ga", 0.8341, 0.0004, 0.0517], ["Ga", 0.6705, 0.1708, 0.0525], ["Ga", 0.8333, 0.4985, 0.0511], ["Ga", 0.9969, 0.8339, 0.0528], ["Ga", 0.0014, 0.3338, 0.0515], ["N", 0.0, 0.5, 0.0648], ["N", 0.1667, 0.8333, 0.0648], ["N", 0.0, 0.0, 0.0648], ["N", 0.1667, 0.3333, 0.0648], ["N", 0.3333, 0.6667, 0.0648], ["N", 0.3333, 0.1667, 0.0648], ["N", 0.5, 0.5, 0.0648], ["N", 0.6667, 0.8333, 0.0648], ["N", 0.5, 0.0, 0.0648], ["N", 0.6667, 0.3333, 0.0648], ["N", 0.8333, 0.6667, 0.0648], ["N", 0.8333, 0.1667, 0.0648], ["Ga", 0.0, 0.5, 0.1039], ["Ga", 0.1667, 0.8333, 0.1039], ["Ga", 0.0, 0.0, 0.1039], ["Ga", 0.1667, 0.3333, 0.1039], ["Ga", 0.3333, 0.6667, 0.1039], ["Ga", 0.3333, 0.1667, 0.1039], ["Ga", 0.5, 0.5, 0.1039], ["Ga", 0.6667, 0.8333, 0.1039], ["Ga", 0.5, 0.0, 0.1039], ["Ga", 0.6667, 0.3333, 0.1039], ["Ga", 0.8333, 0.6667, 0.1039], ["Ga", 0.8333, 0.1667, 0.1039], ["N", 0.1667, 0.6667, 0.1167], ["N", 0.3333, 1.0, 0.1167], ["N", 0.1667, 0.1667, 0.1167], ["N", 0.3333, 0.5, 0.1167], ["N", 0.5, 0.8333, 0.1167], ["N", 0.5, 0.3333, 0.1167], ["N", 0.6667, 0.6667, 0.1167], ["N", 0.8333, 1.0, 0.1167], ["N", 0.6667, 0.1667, 0.1167], ["N", 0.8333, 0.5, 0.1167], ["N", 0.0, 0.8333, 0.1167], ["N", 1.0, 0.3333, 0.1167], ["Ga", 0.1667, 0.6667, 0.1559], ["Ga", 0.3333, 1.0, 0.1559], ["Ga", 0.1667, 0.1667, 0.1559], ["Ga", 0.3333, 0.5, 0.1559], ["Ga", 0.5, 0.8333, 0.1559], ["Ga", 0.5, 0.3333, 0.1559], ["Ga", 0.6667, 0.6667, 0.1559], ["Ga", 0.8333, 1.0, 0.1559], ["Ga", 0.6667, 0.1667, 0.1559], ["Ga", 0.8333, 0.5, 0.1559], ["Ga", 0.0, 0.8333, 0.1559], ["Ga", 1.0, 0.3333, 0.1559], ["N", 0.0, 0.5, 0.1687], ["N", 0.1667, 0.8333, 0.1687], ["N", 0.0, 0.0, 0.1687], ["N", 0.1667, 0.3333, 0.1687], ["N", 0.3333, 0.6667, 0.1687], ["N", 0.3333, 0.1667, 0.1687], ["N", 0.5, 0.5, 0.1687], ["N", 0.6667, 0.8333, 0.1687], ["N", 0.5, 0.0, 0.1687], ["N", 0.6667, 0.3333, 0.1687], ["N", 0.8333, 0.6667, 0.1687], ["N", 0.8333, 0.1667, 0.1687], ["Ga", 0.0, 0.5, 0.2078], ["Ga", 0.1667, 0.8333, 0.2078], ["Ga", 0.0, 0.0, 0.2078], ["Ga", 0.1667, 0.3333, 0.2078], ["Ga", 0.3333, 0.6667, 0.2078], ["Ga", 0.3333, 0.1667, 0.2078], ["Ga", 0.5, 0.5, 0.2078], ["Ga", 0.6667, 0.8333, 0.2078], ["Ga", 0.5, 0.0, 0.2078], ["Ga", 0.6667, 0.3333, 0.2078], ["Ga", 0.8333, 0.6667, 0.2078], ["Ga", 0.8333, 0.1667, 0.2078], ["N", 0.1667, 0.6667, 0.2206], ["N", 0.3333, 1.0, 0.2206], ["N", 0.1667, 0.1667, 0.2206], ["N", 0.3333, 0.5, 0.2206], ["N", 0.5, 0.8333, 0.2206], ["N", 0.5, 0.3333, 0.2206], ["N", 0.6667, 0.6667, 0.2206], ["N", 0.8333, 1.0, 0.2206], ["N", 0.6667, 0.1667, 0.2206], ["N", 0.8333, 0.5, 0.2206], ["N", 0.0, 0.8333, 0.2206], ["N", 1.0, 0.3333, 0.2206], ["H", 0.3333, 1.0, 0.241], ["H", 0.1667, 0.1667, 0.241], ["H", 0.3333, 0.5, 0.241], ["H", 0.5, 0.8333, 0.241], ["H", 0.6667, 0.6667, 0.241], ["H", 0.6667, 0.1667, 0.241], ["H", 0.8333, 0.5, 0.241], ["H", 0.0, 0.8333, 0.241], ["H", 1.0, 0.3333, 0.241], ["Zn", 0.8281, 0.9786, 0.6052], ["O", 0.8807, 0.7418, 0.7334], ["O", 0.3706, 0.7631, 0.7947], ["La", 0.2273, 0.3086, 0.7557], ["N", 0.053, 0.8108, 0.7961], ["O", 0.9847, 0.9836, 0.9616], ["O", 0.2464, 0.4016, 0.7101], ["O", 0.7767, 0.1016, 0.8196], ["La", 0.4289, 0.2689, 0.8163], ["O", 0.2817, 0.3968, 0.8001], ["La", 0.8307, 0.4709, 0.9355], ["O", 0.8924, 0.6085, 0.8405], ["La", 0.6454, 0.0426, 0.9375], ["O", 0.7883, 0.2295, 0.913], ["La", 0.5023, 0.1847, 0.6284], ["O", 0.8403, 0.178, 0.964], ["La", 0.0129, 0.0199, 0.878], ["O", 0.8603, 0.4696, 0.8876], ["O", 0.9117, 0.4037, 0.8042], ["La", 0.3904, 0.5458, 0.6277], ["O", 0.168, 0.3517, 0.6007], ["N", 0.8138, 0.1552, 0.6992], ["O", 0.4631, 0.4805, 0.8472], ["O", 0.9855, 0.9629, 0.5976], ["O", 0.4236, 0.2872, 0.7417], ["Zn", 0.6241, 0.043, 0.7166], ["La", 0.4519, 0.6245, 0.7024], ["O", 0.3448, 0.0297, 0.836], ["O", 0.1919, 0.3315, 0.9622], ["O", 0.7685, 0.8047, 0.7964], ["O", 0.2975, 0.6316, 0.6691], ["O", 0.6307, 0.8291, 0.5988], ["La", 0.9649, 0.9262, 0.7665], ["La", 0.05, 0.2527, 0.8181], ["La", 0.1483, 0.124, 0.6304], ["O", 0.287, 0.3484, 0.6543], ["O", 0.4336, 0.8488, 0.9166], ["O", 0.3272, 0.1519, 0.961], ["La", 0.7839, 0.2405, 0.8663], ["O", 0.6833, 0.3339, 0.5994], ["Zn", 0.4986, 0.8905, 0.6097], ["O", 0.9354, 0.992, 0.6591], ["O", 0.3279, 0.1439, 0.5989], ["Zn", 0.7641, 0.9232, 0.8249], ["La", 0.1038, 0.4229, 0.675], ["La", 0.0182, 0.6277, 0.7345], ["O", 0.5458, 0.8668, 0.6962], ["La", 0.6653, 0.4996, 0.872], ["Zn", 0.768, 0.4474, 0.8156], ["La", 0.3985, 0.0684, 0.753], ["O", 0.5028, 0.5564, 0.9629], ["O", 0.782, 0.3936, 0.7421], ["La", 0.7547, 0.7611, 0.9416], ["La", 0.375, 0.0417, 0.8828], ["O", 0.5422, 0.1689, 0.7906], ["N", 0.8138, 0.1419, 0.6024], ["La", 0.7093, 0.9515, 0.6625], ["Zn", 0.3438, 0.6542, 0.7637], ["La", 0.1161, 0.6318, 0.8056], ["La", 0.3468, 0.8944, 0.679], ["O", 0.1525, 0.5191, 0.9073], ["Zn", 0.1735, 0.9846, 0.8146], ["Zn", 0.633, 0.534, 0.6652], ["La", 0.0659, 0.6479, 0.8762], ["La", 0.464, 0.3687, 0.9336], ["N", 0.6902, 0.5556, 0.9175], ["O", 0.4652, 0.5904, 0.7531], ["Zn", 0.1548, 0.129, 0.9467], ["O", 0.4786, 0.2699, 0.8934], ["O", 0.9756, 0.4992, 0.6971], ["O", 0.1767, 0.829, 0.712], ["O", 0.2433, 0.1153, 0.7816], ["Zn", 0.9551, 0.1291, 0.7129], ["O", 0.0056, 0.2451, 0.866], ["La", 0.3339, 0.6367, 0.9382], ["O", 0.5017, 0.4914, 0.5994], ["O", 0.1316, 0.889, 0.8853], ["Zn", 0.8922, 0.7606, 0.8214], ["O", 0.5659, 0.0177, 0.868], ["O", 0.5611, 0.4854, 0.7015], ["O", 0.83, 0.8457, 0.853], ["O", 0.5943, 0.0265, 0.754], ["O", 0.9839, 0.1706, 0.7743], ["O", 0.6259, 0.8562, 0.9649], ["O", 0.1835, 0.5727, 0.8479], ["O", 0.7615, 0.9375, 0.9098], ["Zn", 0.8092, 0.4171, 0.6302], ["Zn", 0.9803, 0.3032, 0.6117], ["La", 0.0263, 0.901, 0.6924], ["La", 0.6382, 0.498, 0.7469], ["N", 0.2602, 0.0531, 0.6624], ["O", 0.6381, 0.3175, 0.961], ["O", 0.866, 0.6622, 0.9645], ["O", 0.1306, 0.1114, 0.8367], ["O", 0.4688, 0.0908, 0.7069], ["La", 0.5777, 0.8149, 0.8812], ["La", 0.7807, 0.2154, 0.7735], ["La", 0.5106, 0.6181, 0.8075], ["O", 0.6411, 0.3147, 0.843], ["O", 0.4302, 0.5807, 0.9046], ["O", 0.0481, 0.5075, 0.9614], ["O", 0.5603, 0.8025, 0.8357], ["N", 0.3416, 0.8261, 0.5862], ["N", 0.0866, 0.0811, 0.722], ["La", 0.0151, 0.2963, 0.9309], ["O", 0.5941, 0.6797, 0.6593], ["O", 0.1491, 0.5634, 0.7605], ["Zn", 0.8221, 0.3254, 0.7097], ["O", 0.6567, 0.3893, 0.6528], ["La", 0.2549, 0.437, 0.8736], ["La", 0.5108, 0.9751, 0.8186], ["La", 0.3538, 0.2517, 0.6945], ["O", 0.1609, 0.2082, 0.9111], ["O", 0.5299, 0.9883, 0.642], ["O", 0.9843, 0.4382, 0.6353], ["O", 0.6254, 0.4771, 0.7954]]}, "structure_after_r2scan": {"lattice_angstrom": [[9.567, 5.524, 0.0], [-9.567, 5.524, 0.0], [0.0, 0.0, 49.986]], "sites_fractional": [["Ga", 0.9975, 0.4936, 0.5548], ["Ga", 0.1901, 0.8339, 0.563], ["Ga", 0.0006, 0.9947, 0.5619], ["Ga", 0.169, 0.3367, 0.5641], ["Ga", 0.3375, 0.6823, 0.561], ["Ga", 0.3319, 0.1656, 0.5619], ["Ga", 0.5028, 0.495, 0.5638], ["Ga", 0.6609, 0.8308, 0.5628], ["Ga", 0.4848, 0.9823, 0.5592], ["Ga", 0.6638, 0.3258, 0.5631], ["Ga", 0.8385, 0.6699, 0.5557], ["Ga", 0.8237, 0.1505, 0.5663], ["N", 0.1615, 0.6592, 0.5471], ["N", 0.332, 0.0038, 0.5466], ["N", 0.165, 0.1685, 0.5495], ["N", 0.337, 0.5067, 0.5508], ["N", 0.5063, 0.8309, 0.5453], ["N", 0.5013, 0.331, 0.5488], ["N", 0.6687, 0.6661, 0.5496], ["N", 0.832, 0.9924, 0.5491], ["N", 0.661, 0.1569, 0.5502], ["N", 0.8305, 0.4966, 0.5488], ["N", 0.0129, 0.8304, 0.5493], ["N", 0.9944, 0.3247, 0.5497], ["Ga", 0.1676, 0.6677, 0.5084], ["Ga", 0.3334, 0.0014, 0.5086], ["Ga", 0.1668, 0.1673, 0.5103], ["Ga", 0.3338, 0.5012, 0.5109], ["Ga", 0.5014, 0.8334, 0.5079], ["Ga", 0.4997, 0.3327, 0.5101], ["Ga", 0.6644, 0.6671, 0.5097], ["Ga", 0.8324, 0.999, 0.5104], ["Ga", 0.6663, 0.1646, 0.5107], ["Ga", 0.8313, 0.4982, 0.5084], ["Ga", 0.0041, 0.8354, 0.5095], ["Ga", 0.9992, 0.3289, 0.5098], ["N", 0.0, 0.5, 0.4965], ["N", 0.1667, 0.8333, 0.4965], ["N", 0.0, 0.0, 0.4965], ["N", 0.1667, 0.3333, 0.4965], ["N", 0.3333, 0.6667, 0.4965], ["N", 0.3333, 0.1667, 0.4965], ["N", 0.5, 0.5, 0.4965], ["N", 0.6667, 0.8333, 0.4965], ["N", 0.5, 0.0, 0.4965], ["N", 0.6667, 0.3333, 0.4965], ["N", 0.8333, 0.6667, 0.4965], ["N", 0.8333, 0.1667, 0.4965], ["Ga", 0.0, 0.5, 0.4574], ["Ga", 0.1667, 0.8333, 0.4574], ["Ga", 0.0, 0.0, 0.4574], ["Ga", 0.1667, 0.3333, 0.4574], ["Ga", 0.3333, 0.6667, 0.4574], ["Ga", 0.3333, 0.1667, 0.4574], ["Ga", 0.5, 0.5, 0.4574], ["Ga", 0.6667, 0.8333, 0.4574], ["Ga", 0.5, 0.0, 0.4574], ["Ga", 0.6667, 0.3333, 0.4574], ["Ga", 0.8333, 0.6667, 0.4574], ["Ga", 0.8333, 0.1667, 0.4574], ["N", 0.1667, 0.6667, 0.4446], ["N", 0.3333, 1.0, 0.4446], ["N", 0.1667, 0.1667, 0.4446], ["N", 0.3333, 0.5, 0.4446], ["N", 0.5, 0.8333, 0.4446], ["N", 0.5, 0.3333, 0.4446], ["N", 0.6667, 0.6667, 0.4446], ["N", 0.8333, 1.0, 0.4446], ["N", 0.6667, 0.1667, 0.4446], ["N", 0.8333, 0.5, 0.4446], ["N", 0.0, 0.8333, 0.4446], ["N", 1.0, 0.3333, 0.4446], ["Ga", 0.1667, 0.6667, 0.4054], ["Ga", 0.3333, 1.0, 0.4054], ["Ga", 0.1667, 0.1667, 0.4054], ["Ga", 0.3333, 0.5, 0.4054], ["Ga", 0.5, 0.8333, 0.4054], ["Ga", 0.5, 0.3333, 0.4054], ["Ga", 0.6667, 0.6667, 0.4054], ["Ga", 0.8333, 1.0, 0.4054], ["Ga", 0.6667, 0.1667, 0.4054], ["Ga", 0.8333, 0.5, 0.4054], ["Ga", 0.0, 0.8333, 0.4054], ["Ga", 1.0, 0.3333, 0.4054], ["N", 0.0, 0.5, 0.3926], ["N", 0.1667, 0.8333, 0.3926], ["N", 0.0, 0.0, 0.3926], ["N", 0.1667, 0.3333, 0.3926], ["N", 0.3333, 0.6667, 0.3926], ["N", 0.3333, 0.1667, 0.3926], ["N", 0.5, 0.5, 0.3926], ["N", 0.6667, 0.8333, 0.3926], ["N", 0.5, 0.0, 0.3926], ["N", 0.6667, 0.3333, 0.3926], ["N", 0.8333, 0.6667, 0.3926], ["N", 0.8333, 0.1667, 0.3926], ["Ga", 0.0, 0.5, 0.3535], ["Ga", 0.1667, 0.8333, 0.3535], ["Ga", 0.0, 0.0, 0.3535], ["Ga", 0.1667, 0.3333, 0.3535], ["Ga", 0.3333, 0.6667, 0.3535], ["Ga", 0.3333, 0.1667, 0.3535], ["Ga", 0.5, 0.5, 0.3535], ["Ga", 0.6667, 0.8333, 0.3535], ["Ga", 0.5, 0.0, 0.3535], ["Ga", 0.6667, 0.3333, 0.3535], ["Ga", 0.8333, 0.6667, 0.3535], ["Ga", 0.8333, 0.1667, 0.3535], ["N", 0.1667, 0.6667, 0.3407], ["N", 0.3333, 1.0, 0.3407], ["N", 0.1667, 0.1667, 0.3407], ["N", 0.3333, 0.5, 0.3407], ["N", 0.5, 0.8333, 0.3407], ["N", 0.5, 0.3333, 0.3407], ["N", 0.6667, 0.6667, 0.3407], ["N", 0.8333, 1.0, 0.3407], ["N", 0.6667, 0.1667, 0.3407], ["N", 0.8333, 0.5, 0.3407], ["N", 0.0, 0.8333, 0.3407], ["N", 1.0, 0.3333, 0.3407], ["H", 0.3333, 1.0, 0.3203], ["H", 0.1667, 0.1667, 0.3203], ["H", 0.3333, 0.5, 0.3203], ["H", 0.5, 0.8333, 0.3203], ["H", 0.6667, 0.6667, 0.3203], ["H", 0.6667, 0.1667, 0.3203], ["H", 0.8333, 0.5, 0.3203], ["H", 0.0, 0.8333, 0.3203], ["H", 1.0, 0.3333, 0.3203], ["Ga", 0.0002, 0.4965, 0.996], ["Ga", 0.1651, 0.8358, 0.0061], ["Ga", 0.9957, 0.9987, 0.998], ["Ga", 0.1669, 0.3318, 0.9981], ["Ga", 0.3321, 0.6626, 0.0081], ["Ga", 0.3335, 0.1737, 0.9961], ["Ga", 0.5038, 0.5109, 0.998], ["Ga", 0.6603, 0.8412, 0.0005], ["Ga", 0.5042, 0.9974, 0.0053], ["Ga", 0.6629, 0.3316, 0.9965], ["Ga", 0.8354, 0.6638, 0.9991], ["Ga", 0.839, 0.1693, 0.9988], ["N", 0.1653, 0.6675, 0.0126], ["N", 0.3365, 0.0035, 0.0112], ["N", 0.1654, 0.164, 0.0121], ["N", 0.3324, 0.4973, 0.0136], ["N", 0.4934, 0.8299, 0.0165], ["N", 0.4998, 0.3386, 0.0111], ["N", 0.6716, 0.6758, 0.0122], ["N", 0.8324, 0.0014, 0.013], ["N", 0.6675, 0.167, 0.0124], ["N", 0.8338, 0.495, 0.0116], ["N", 0.9993, 0.8337, 0.0133], ["N", 0.004, 0.3368, 0.0125], ["Ga", 0.1637, 0.6645, 0.0529], ["Ga", 0.3344, 0.003, 0.0523], ["Ga", 0.1662, 0.1662, 0.0507], ["Ga", 0.3331, 0.496, 0.0525], ["Ga", 0.5012, 0.8335, 0.0547], ["Ga", 0.5004, 0.3344, 0.0503], ["Ga", 0.6674, 0.6676, 0.0511], ["Ga", 0.8341, 0.001, 0.0515], ["Ga", 0.6697, 0.1698, 0.0517], ["Ga", 0.8332, 0.4986, 0.0505], ["Ga", 0.9969, 0.8336, 0.0523], ["Ga", 0.0011, 0.334, 0.0509], ["N", 0.0, 0.5, 0.0648], ["N", 0.1667, 0.8333, 0.0648], ["N", 0.0, 0.0, 0.0648], ["N", 0.1667, 0.3333, 0.0648], ["N", 0.3333, 0.6667, 0.0648], ["N", 0.3333, 0.1667, 0.0648], ["N", 0.5, 0.5, 0.0648], ["N", 0.6667, 0.8333, 0.0648], ["N", 0.5, 0.0, 0.0648], ["N", 0.6667, 0.3333, 0.0648], ["N", 0.8333, 0.6667, 0.0648], ["N", 0.8333, 0.1667, 0.0648], ["Ga", 0.0, 0.5, 0.1039], ["Ga", 0.1667, 0.8333, 0.1039], ["Ga", 0.0, 0.0, 0.1039], ["Ga", 0.1667, 0.3333, 0.1039], ["Ga", 0.3333, 0.6667, 0.1039], ["Ga", 0.3333, 0.1667, 0.1039], ["Ga", 0.5, 0.5, 0.1039], ["Ga", 0.6667, 0.8333, 0.1039], ["Ga", 0.5, 0.0, 0.1039], ["Ga", 0.6667, 0.3333, 0.1039], ["Ga", 0.8333, 0.6667, 0.1039], ["Ga", 0.8333, 0.1667, 0.1039], ["N", 0.1667, 0.6667, 0.1167], ["N", 0.3333, 1.0, 0.1167], ["N", 0.1667, 0.1667, 0.1167], ["N", 0.3333, 0.5, 0.1167], ["N", 0.5, 0.8333, 0.1167], ["N", 0.5, 0.3333, 0.1167], ["N", 0.6667, 0.6667, 0.1167], ["N", 0.8333, 1.0, 0.1167], ["N", 0.6667, 0.1667, 0.1167], ["N", 0.8333, 0.5, 0.1167], ["N", 0.0, 0.8333, 0.1167], ["N", 1.0, 0.3333, 0.1167], ["Ga", 0.1667, 0.6667, 0.1559], ["Ga", 0.3333, 1.0, 0.1559], ["Ga", 0.1667, 0.1667, 0.1559], ["Ga", 0.3333, 0.5, 0.1559], ["Ga", 0.5, 0.8333, 0.1559], ["Ga", 0.5, 0.3333, 0.1559], ["Ga", 0.6667, 0.6667, 0.1559], ["Ga", 0.8333, 1.0, 0.1559], ["Ga", 0.6667, 0.1667, 0.1559], ["Ga", 0.8333, 0.5, 0.1559], ["Ga", 0.0, 0.8333, 0.1559], ["Ga", 1.0, 0.3333, 0.1559], ["N", 0.0, 0.5, 0.1687], ["N", 0.1667, 0.8333, 0.1687], ["N", 0.0, 0.0, 0.1687], ["N", 0.1667, 0.3333, 0.1687], ["N", 0.3333, 0.6667, 0.1687], ["N", 0.3333, 0.1667, 0.1687], ["N", 0.5, 0.5, 0.1687], ["N", 0.6667, 0.8333, 0.1687], ["N", 0.5, 0.0, 0.1687], ["N", 0.6667, 0.3333, 0.1687], ["N", 0.8333, 0.6667, 0.1687], ["N", 0.8333, 0.1667, 0.1687], ["Ga", 0.0, 0.5, 0.2078], ["Ga", 0.1667, 0.8333, 0.2078], ["Ga", 0.0, 0.0, 0.2078], ["Ga", 0.1667, 0.3333, 0.2078], ["Ga", 0.3333, 0.6667, 0.2078], ["Ga", 0.3333, 0.1667, 0.2078], ["Ga", 0.5, 0.5, 0.2078], ["Ga", 0.6667, 0.8333, 0.2078], ["Ga", 0.5, 0.0, 0.2078], ["Ga", 0.6667, 0.3333, 0.2078], ["Ga", 0.8333, 0.6667, 0.2078], ["Ga", 0.8333, 0.1667, 0.2078], ["N", 0.1667, 0.6667, 0.2206], ["N", 0.3333, 1.0, 0.2206], ["N", 0.1667, 0.1667, 0.2206], ["N", 0.3333, 0.5, 0.2206], ["N", 0.5, 0.8333, 0.2206], ["N", 0.5, 0.3333, 0.2206], ["N", 0.6667, 0.6667, 0.2206], ["N", 0.8333, 1.0, 0.2206], ["N", 0.6667, 0.1667, 0.2206], ["N", 0.8333, 0.5, 0.2206], ["N", 0.0, 0.8333, 0.2206], ["N", 1.0, 0.3333, 0.2206], ["H", 0.3333, 1.0, 0.241], ["H", 0.1667, 0.1667, 0.241], ["H", 0.3333, 0.5, 0.241], ["H", 0.5, 0.8333, 0.241], ["H", 0.6667, 0.6667, 0.241], ["H", 0.6667, 0.1667, 0.241], ["H", 0.8333, 0.5, 0.241], ["H", 0.0, 0.8333, 0.241], ["H", 1.0, 0.3333, 0.241], ["Zn", 0.8244, 0.9522, 0.6124], ["O", 0.8834, 0.7794, 0.731], ["O", 0.3719, 0.7736, 0.7931], ["La", 0.2147, 0.3632, 0.7517], ["N", 0.0614, 0.8007, 0.7868], ["O", 0.9795, 0.9796, 0.9622], ["O", 0.245, 0.4405, 0.7046], ["O", 0.7653, 0.1011, 0.8172], ["La", 0.4163, 0.268, 0.8139], ["O", 0.2427, 0.429, 0.7986], ["La", 0.8104, 0.4774, 0.9321], ["O", 0.8691, 0.628, 0.8375], ["La", 0.6425, 0.0644, 0.9369], ["O", 0.7942, 0.2481, 0.9113], ["La", 0.5014, 0.2522, 0.6292], ["O", 0.8477, 0.1852, 0.9632], ["La", 0.0068, 0.0317, 0.8767], ["O", 0.8357, 0.4789, 0.8841], ["O", 0.8981, 0.4073, 0.8044], ["La", 0.4076, 0.5629, 0.6267], ["O", 0.1695, 0.3554, 0.6007], ["N", 0.8167, 0.206, 0.6956], ["O", 0.4355, 0.4789, 0.8447], ["O", 0.9829, 0.9489, 0.597], ["O", 0.4051, 0.3111, 0.7423], ["Zn", 0.6194, 0.0888, 0.7123], ["La", 0.4589, 0.6601, 0.6987], ["O", 0.3293, 0.0348, 0.8349], ["O", 0.187, 0.3354, 0.9622], ["O", 0.7853, 0.8292, 0.7957], ["O", 0.3035, 0.6628, 0.6645], ["O", 0.6184, 0.83, 0.5995], ["La", 0.9735, 0.9652, 0.7623], ["La", 0.0258, 0.2308, 0.8142], ["La", 0.1414, 0.1291, 0.6281], ["O", 0.3426, 0.3567, 0.6491], ["O", 0.4139, 0.883, 0.9155], ["O", 0.3235, 0.1663, 0.96], ["La", 0.7798, 0.2565, 0.8638], ["O", 0.6896, 0.3393, 0.599], ["Zn", 0.4919, 0.9113, 0.6108], ["O", 0.9047, 0.9919, 0.651], ["O", 0.3245, 0.1459, 0.598], ["Zn", 0.7576, 0.9204, 0.8264], ["La", 0.0976, 0.4746, 0.6738], ["La", 0.0234, 0.6733, 0.7371], ["O", 0.546, 0.9085, 0.6923], ["La", 0.6443, 0.5065, 0.8697], ["Zn", 0.7556, 0.4565, 0.8143], ["La", 0.3758, 0.082, 0.7495], ["O", 0.5054, 0.565, 0.9639], ["O", 0.7848, 0.4257, 0.7424], ["La", 0.7287, 0.7608, 0.9424], ["La", 0.3714, 0.0483, 0.8834], ["O", 0.5223, 0.171, 0.789], ["N", 0.8274, 0.1296, 0.6036], ["La", 0.7128, 0.0193, 0.6601], ["Zn", 0.358, 0.7013, 0.7587], ["La", 0.1223, 0.6188, 0.8017], ["La", 0.337, 0.9258, 0.677], ["O", 0.1229, 0.5454, 0.9044], ["Zn", 0.1604, 0.9694, 0.811], ["Zn", 0.6455, 0.5642, 0.6663], ["La", 0.041, 0.6728, 0.8722], ["La", 0.4286, 0.3861, 0.9301], ["N", 0.6705, 0.5712, 0.9155], ["O", 0.4664, 0.6167, 0.7503], ["Zn", 0.1423, 0.1295, 0.9466], ["O", 0.4724, 0.2775, 0.8945], ["O", 0.9773, 0.5529, 0.6958], ["O", 0.1903, 0.8777, 0.7156], ["O", 0.2157, 0.1162, 0.7807], ["Zn", 0.9484, 0.1679, 0.7111], ["O", 0.0114, 0.2693, 0.8617], ["La", 0.2971, 0.6687, 0.9336], ["O", 0.5126, 0.4835, 0.5994], ["O", 0.1233, 0.9046, 0.8857], ["Zn", 0.8909, 0.7455, 0.8082], ["O", 0.5668, 0.0323, 0.8669], ["O", 0.5563, 0.5082, 0.7006], ["O", 0.7935, 0.866, 0.8614], ["O", 0.5757, 0.0479, 0.7488], ["O", 0.9681, 0.1958, 0.7675], ["O", 0.6045, 0.8798, 0.9682], ["O", 0.1873, 0.6237, 0.8468], ["O", 0.7355, 0.9434, 0.9141], ["Zn", 0.8241, 0.446, 0.6279], ["Zn", 0.9765, 0.3067, 0.6115], ["La", 0.0114, 0.9208, 0.6898], ["La", 0.6258, 0.5154, 0.7455], ["N", 0.217, 0.0508, 0.6639], ["O", 0.6451, 0.307, 0.9607], ["O", 0.8486, 0.6602, 0.9635], ["O", 0.0828, 0.0737, 0.8324], ["O", 0.4652, 0.1342, 0.7021], ["La", 0.5779, 0.8278, 0.8805], ["La", 0.762, 0.2292, 0.7714], ["La", 0.4914, 0.6241, 0.8055], ["O", 0.6254, 0.3201, 0.8408], ["O", 0.3992, 0.5904, 0.9049], ["O", 0.0431, 0.5188, 0.9606], ["O", 0.5493, 0.8036, 0.8343], ["N", 0.3398, 0.8263, 0.5858], ["N", 0.0783, 0.1147, 0.7177], ["La", 0.0138, 0.3129, 0.9303], ["O", 0.59, 0.6955, 0.6574], ["O", 0.162, 0.5779, 0.7541], ["Zn", 0.8252, 0.3745, 0.7087], ["O", 0.6921, 0.44, 0.6517], ["La", 0.2387, 0.4714, 0.8687], ["La", 0.5016, 0.9817, 0.8183], ["La", 0.3373, 0.2682, 0.6939], ["O", 0.1488, 0.2145, 0.9118], ["O", 0.521, 0.0341, 0.6392], ["O", 0.9997, 0.467, 0.629], ["O", 0.6128, 0.4901, 0.7944]]}, "definitions": "The barrier for holes is the channel's valence edge less the insulator's, and that for electrons is the insulator's conduction edge less the channel's. By our own rule, the glass's valence edge passes over one filled level for every 20 anions, which in oxides usually puts it 0.2 to 0.7 eV under the highest, and with nitrogen can put it further. Its conduction edge passes over up to as many empty levels that are spread over fewer than ten atoms.", "run_times": ["r²SCAN and HSE06 on the channel's crystal (4 atoms): 11 s on 16 vCPUs (Intel Xeon).", "melt, quench and vibrations of the glass with PET-MAD, 6 runs (98 atoms): 1,803 to 2,011 s each on 4 vCPUs (AMD EPYC).", "r²SCAN relaxation of the glass in the DFT code, 6 runs (98 atoms): 229 to 930 s each on 16 vCPUs (AMD EPYC, Intel Xeon).", "levels of the glass in the DFT code, once with HSE06 and twice with dielectric-dependent PBE0, 6 runs (98 atoms): 443 to 724 s each on 16 vCPUs (AMD EPYC, Intel Xeon).", "melt and quench of the insulator on the channel with PET-MAD, 10 runs (284 atoms): 761 to 2,189 s each on 16 vCPUs (AMD EPYC, Intel Xeon).", "r²SCAN relaxation of the stack in the DFT code, 10 runs (374 atoms): 537 to 1,206 s each on 16 vCPUs (AMD EPYC, Intel Xeon)."]}